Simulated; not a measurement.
{"formula": "VFePd4", "space_group": "Pmmm", "property": "optical response and colour of a metal", "method": {"name": "r²SCAN", "program": "dft", "known_error": "In our tests on 21 metals, its reflectance near 633 nm missed the measured one by 4 percentage points in the median, but by 19 to 28 in copper, TiN and AuAl₂, and in an earlier test by 38 in VN."}, "notes": ["The spectrum is that of independent particles, without local fields or spin–orbit coupling. The free electrons' damping isn't calculated, but taken as 0.1 eV. The transitions between bands are smeared by 0.1 eV, and their lifetimes, which would smooth peaks and dips, are left out.", "A reflectance is a flat surface's at normal incidence, and the colour is that of its mirror reflection in daylight. They and ε are means over polarisations. The film is free-standing and has that mean ε, and the sunlight is AM1.5G. The sphere is far smaller than the wavelength, and a value for a range is a mean over photon energy.", "These are the figures of the magnetic order that is given, and can change much with that order. The plasma energy and colour can be far off if the moments are false.", "The lowest plasmon is taken as the first energy at which ε₁ rises through zero with an ε₂ under 2, or under 5 if that zero is sharp. The strongest peak of energy loss can lie far higher. Over 8 eV ε₁ often grazes zero, so the plasmon can be many eV wide, and another zero could have counted. Its energy hasn't been tested against measurement.", "The remaining notes are on the crystal's structure and ground state.", "r²SCAN puts the magnetic metals Cr, Fe and Co too low in energy beside many of their compounds, so one that has been made can seem unstable, most of all where that element is among its competing phases.", "r²SCAN can give a metal moments that are too large, or that the real one lacks, and can choose the wrong order."], "structure": {"cell": {"a": 2.791, "b": 3.7, "c": 8.309}, "sites": [["V", "1a", 0, 0, 0], ["Fe", "1h", 0.5, 0.5, 0.5], ["Pd", "2q", 0, 0, 0.3384], ["Pd", "2t", 0.5, 0.5, 0.1612]], "relaxed_in": "r²SCAN", "starting_structure": "a calculated one from the Open Quantum Materials Database"}, "values": {"unscreened_plasma_energy_of_free_electrons_eV": 4.42, "least_unscreened_plasma_energy_over_polarisations_eV": 2.93, "polarisation_of_plasmon_and_onset": "along a", "lowest_plasmon_eV": 8.94, "interband_onset_eV": null, "reflectance_percent": {"450 nm": 66, "550 nm": 66, "633 nm": 65, "650 nm": 65}, "permittivity_at_633_nm": {"ε1": -5.0, "ε2": 37}, "interband_ε2": {"0.5 eV": 79, "0.75 eV": 50, "1 eV": 39, "1.25 eV": 41, "1.5 eV": 45, "2 eV": 36, "3 eV": 17, "5 eV": 5.5}, "plasmonic_quality_−ε1/ε2_at_633_nm": 0.14, "colour_CIELAB": {"L*": 85, "a*": 0, "b*": 0, "C*": 0}, "sunlight_absorbed_by_an_opaque_piece_percent": 34, "daylight_through_a_10_nm_film_percent": 13, "width_of_hyperbolic_range_eV": 0.0, "absorption_of_a_small_sphere_in_water_um2_per_um3": {"400 to 700 nm": 9.9, "700 to 1350 nm": 3.4}, "mean_interband_ε2_from_800_to_2500_nm": 47}, "ground_state": {"method": "r²SCAN", "program": "dft", "energy_above_hull_meV_per_atom": 32, "magnetic_order": "ferrimagnetic"}, "notes_on_the_results": {"notes": ["The free electrons' plasma energy is 4.42 eV (5.7 along a, 4.2 along b and 2.9 along c). The plasmon is given for light polarised along a, where the crystal conducts best. That polarisation's ε₁ first rises through zero at 1.50 eV, but with an ε₂ of 30 that is too damped to count as a plasmon. The lowest zero that is sharp, or has little loss, is the plasmon at 8.94 eV.", "For light polarised along a, the ε₂ of the transitions between bands is already over 1 at 0.3 eV, the lowest energy that is looked at, so no onset is given. A clear window, in which it stays under 1 just above the plasmon, is looked for only where the plasmon lies under 5 eV.", "At 633 nm, by axis, ε is −2.3 + 34i along a, 0.42 + 38i along b and −13 + 38i along c. Depending on the polarisation, it reflects 63% along a, 63% along b and 70% along c, a contrast of 7 points.", "The absorption of a small sphere of it in water has no strong, clear peak between 0.5 and 5 eV, but rises to 95 μm² per μm³ by 5 eV. The sphere's plasmon needs ε₁ near −3.5 and a small ε₂.", "From 0.35 eV to 1.50 eV, ε₁ is negative for one polarisation and positive for another, and that is the widest of several such stretches. But to count as hyperbolic it has to be larger in size than ε₂ in both, and no such range is 0.05 eV wide. Within that stretch it comes nearest at 1.03 eV, where ε is −14 + 30i along a, 2.5 + 44i along b and 22 + 48i along c."]}, "run_times": {"this_property": ["r²SCAN single point with independent-particle optics (6 atoms, 1,050 k-points, 525-point k-mesh for the optics, 112 bands, k·p interpolation between the k-points, spin-polarised): 2.9 min on 4 vCPUs (AMD EPYC)."]}}